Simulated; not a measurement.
{"molecule": "Ni(dmamp)2", "what": "The cross section and rate for the ionisation of bis(1-dimethylamino-2-methyl-2-propoxo)nickel by electrons, with its polarisability, in the gas", "formula": "C12H28N2NiO2", "ligands": {"dmamp": "1-dimethylamino-2-methyl-2-propoxo"}, "about": "Each species is calculated as one molecule in vacuum, in its lowest form found. Molecules are chosen to fill series, and some have never been made.", "series": ["The ions of M(dmamp)2, in the gas", "The ions of Ni(dmamp)X, in the gas", "The ions of NiX2, in the gas", "The ions of NiH₂₋ₙ(dmamp)ₙ, in the gas", "The ions of NiF₂₋ₙ(dmamp)ₙ, in the gas", "The ions of Ni(OH)₂₋ₙ(dmamp)ₙ, in the gas"], "method": {"structure": "The lowest form found of the neutral, a singlet, from starts that the learned potential OrbMol-v2 proposed. It was relaxed in ωB97X-D3(BJ), in PySCF.", "cross_section": "The binary-encounter-Bethe (BEB) model of Kim and Rudd (Phys. Rev. A 50, 3954), a formula with no fitted constant, on the binding and kinetic energies of Hartree–Fock orbitals from PySCF 2.15.1. Those are in def2-TZVP. The level with the largest share (49%) of the orbital that ωB97X-D3(BJ)'s ion lacks is moved to ωB97M-V's vertical ionisation energy, as is any that lies above that, and the others keep Hartree–Fock's energies, which are often too deep. The rates depend strongly on those levels, so they're rougher than the peak. It's the total over all the ions that a collision gives, but leaves out excitation followed by autoionisation. Orbitals of like energies are listed together. Atoms beyond Ne have that basis uncontracted, and SBKJC core potentials, after Huo and Kim (Chem. Phys. Lett. 319, 576). Ionisation from those cores is left out.", "on_G₀W₀'s_levels": "The same sum, on ωB97X-D3(BJ)'s orbitals in that basis, with their binding energies from PySCF's G₀W₀ (density-fitted, by analytic continuation), and with no level moved. Each estimates a band of the photoelectron spectrum, without spin–orbit coupling, though beyond about 20 eV a real band often breaks up into satellites. Levels that DFT puts deeper than 40 eV only keep DFT's energies, and are marked so. A level's make-up is Löwdin's, in the free atoms' orbitals.", "dipole_and_polarisability": "ωB97M-V without its VV10 term, in PySCF, with all electrons in x2c-TZVPPall and diffuse functions. The polarisability is the electronic part alone, from the dipole in small static fields."}, "checks_against_measurements": ["On 1 measured peak cross section of a transition metal's compound, BEB on Hartree–Fock's levels is off by 0.30 Å² (2.0%), but that is too few to judge. BEB on G₀W₀'s levels is off by 9.7%.", "The rates, and the cross sections away from the peak, aren't checked.", "On 23 measured first photoelectron bands of transition metals' compounds (mostly closed shells), G₀W₀ is off by a mean of 0.25 eV (2.6%) and at most 0.7 eV, which passes the limit of 5% that was set beforehand. Their deeper levels aren't checked.", "On 16 measured polarisabilities (of hydrides, halides, three metallocenes and OsO4), ωB97M-V is off by a mean of 0.31 Å³ (3.6%), which passes the limit of 6% that was set beforehand, as do its trends. It had no case like this one, so this counts as unchecked."], "doubts": ["Some of these results are doubtful; see the notes after them."], "vertical_ionisation_energy_eV": {"ωB97M-V": 6.7, "PBE0-D3(BJ)": 6.33, "r²SCAN-D4": 5.91, "B2GP-PLYP-D3(BJ)": 6.65}, "Hartree–Fock_orbitals_[binding_eV,kinetic_eV,electrons]": [[9.8, 73.7, 2, "moved to the ionisation energy"], [10.1, 58.3, 2], [10.4, 55.6, 2], [10.7, 61.9, 2], [11.4, 46.8, 2], [11.7, 78.6, 2], [12.7, 43.5, 2], [12.9, 38.6, 2], [12.9, 47.8, 4], [12.9, 77.7, 2], [13.0, 57.2, 2], [13.4, 45.4, 2], [13.5, 33.8, 2], [14.0, 109.8, 4], [14.2, 33.2, 4], [14.4, 70.2, 4], [14.7, 87.7, 2], [14.8, 53.1, 2], [15.0, 79.6, 2], [15.2, 39.5, 2], [15.2, 51.7, 2], [15.5, 34.8, 2], [15.9, 49.4, 2], [16.0, 54.6, 2], [16.0, 68.7, 4], [16.1, 42.0, 2], [16.7, 117.7, 2], [17.1, 39.4, 2], [17.5, 31.0, 2], [17.7, 36.2, 2], [18.0, 30.3, 2], [18.3, 87.5, 2], [18.4, 35.1, 2], [19.8, 43.5, 2], [20.2, 38.8, 2], [22.5, 39.5, 4], [24.9, 35.0, 4], [25.9, 36.9, 8], [27.9, 42.9, 4], [33.6, 54.8, 4], [34.7, 56.9, 4], [87.0, 126.5, 6], [133.1, 66.6, 2], [305.7, 436.0, 24], [424.2, 601.9, 4], [556.6, 794.4, 4]], "BEB_cross_section_Å²": {"8 eV": 0.239, "10 eV": 0.603, "12 eV": 1.39, "15 eV": 3.96, "20 eV": 11.3, "30 eV": 23.5, "50 eV": 35.3, "70 eV": 38.9, "100 eV": 39.2, "200 eV": 32.9, "500 eV": 20.2, "1000 eV": 12.5}, "its_peak": {"eV": 86, "Å²": 39.5}, "BEB_rate_coefficient_for_Maxwellian_electrons_m³_per_s": {"kT = 2 eV": {"value": 1e-15, "with_the_methods'_highest_and_lowest_ionisation_energies": [1e-15, 1.5e-15]}, "kT = 3 eV": {"value": 6.8e-15, "with_the_methods'_highest_and_lowest_ionisation_energies": [6.8e-15, 8.2e-15]}, "kT = 5 eV": {"value": 4.3e-14, "with_the_methods'_highest_and_lowest_ionisation_energies": [4.3e-14, 4.6e-14]}, "kT = 10 eV": {"value": 2.4e-13, "with_the_methods'_highest_and_lowest_ionisation_energies": [2.4e-13, 2.4e-13]}}, "on_G₀W₀'s_levels": {"G₀W₀_levels_[binding_eV,kinetic_eV,electrons,make-up]": [[7.0, 141.3, 2, "54% O 2p, 36% Ni 3d"], [7.4, 186.1, 2, "73% Ni 3d"], [8.0, 230.5, 2, "96% Ni 3d"], [8.1, 86.8, 2, "68% O 2p"], [8.7, 60.5, 2, "75% O 2p"], [9.1, 114.3, 2, "41% O 2p, 30% Ni 3d"], [9.6, 94.5, 2, "30% N 2p, 27% Ni 3d"], [9.6, 104.4, 2, "31% Ni 3d, 30% N 2p"], [9.7, 161.0, 2, "59% Ni 3d, 23% C 2p"], [11.0, 71.4, 2, "30% N 2p, 22% C 2p"], [11.8, 39.2, 6, "57% C 2p, 26% H 1s"], [12.0, 50.1, 4, "41% C 2p, 24% O 2p"], [12.3, 53.9, 2, "38% C 2p, 25% O 2p"], [12.6, 33.7, 4, "54% C 2p, 36% H 1s"], [13.3, 30.8, 8, "56% C 2p, 36% H 1s"], [13.9, 31.8, 8, "57% C 2p, 31% H 1s"], [14.3, 33.0, 4, "59% C 2p, 25% H 1s"], [14.7, 35.2, 4, "52% C 2p, 23% H 1s"], [14.8, 30.4, 4, "61% C 2p, 26% H 1s"], [15.6, 35.5, 2, "51% C 2p, 20% H 1s"], [16.2, 31.6, 6, "50% C 2p, 22% H 1s"], [16.3, 36.8, 2, "46% C 2p"], [16.5, 31.3, 2, "45% C 2p, 24% N 2p"], [17.5, 43.8, 2, "36% C 2p, 20% C 2s"], [17.9, 39.0, 2, "37% C 2p"], [20.0, 40.3, 4, "32% H 1s, 26% C 2s"], [21.9, 35.7, 4, "47% C 2s, 33% H 1s"], [22.5, 38.3, 4, "46% C 2s, 26% H 1s"], [23.0, 37.4, 4, "46% C 2s, 30% H 1s"], [23.9, 45.2, 4, "44% C 2s"], [28.3, 60.9, 4, "38% O 2s"], [29.1, 50.6, 2, "30% N 2s, 29% C 2s"], [29.3, 51.1, 2, "26% C 2s, 25% N 2s"], [72.0, 125.5, 2, "100% Ni 3p", "DFT's"], [73.4, 125.9, 4, "99% Ni 3p", "DFT's"], [113.9, 66.2, 2, "99% Ni 3s", "DFT's"], [279.7, 435.5, 24, "99% C 1s", "DFT's"], [393.4, 601.5, 4, "100% N 1s", "DFT's"], [520.7, 793.8, 4, "100% O 1s", "DFT's"]], "BEB_cross_section_Å²": {"8 eV": 0.126, "10 eV": 1.02, "12 eV": 2.45, "15 eV": 6.85, "20 eV": 16.9, "30 eV": 32.0, "50 eV": 45.0, "70 eV": 48.3, "100 eV": 47.8, "200 eV": 39.2, "500 eV": 23.8, "1000 eV": 14.7}, "its_peak": {"eV": 80, "Å²": 48.5}, "BEB_rate_coefficient_for_Maxwellian_electrons_m³_per_s": {"kT = 2 eV": 1.6e-15, "kT = 3 eV": 1.1e-14, "kT = 5 eV": 6.4e-14, "kT = 10 eV": 3.3e-13}, "agreement": "Its first level, at 7.03 eV, is 5% above ωB97M-V's vertical ionisation energy. Its peak is 23% above that on Hartree–Fock's levels, and its rate at kT = 3 eV is 56% above theirs."}, "in_ωB97M-V": {"dipole_moment_D": 0.37, "mean_polarisability_Å³": 29.0}, "atoms_in_ωB97X-D3(BJ)_Å": "Ni 0.000 0.000 0.000; O 1.290 1.301 -0.172; C 1.761 1.361 -1.489; C 2.462 2.706 -1.718; C 2.760 0.220 -1.752; C 0.519 1.283 -2.397; N -0.416 0.241 -1.890; C -0.282 -1.034 -2.621; C -1.819 0.688 -1.984; H 1.770 3.534 -1.498; H 3.321 2.790 -1.035; H 2.828 2.811 -2.753; H 3.655 0.377 -1.130; H 2.330 -0.750 -1.458; H 3.077 0.166 -2.807; H 0.002 2.249 -2.321; H 0.753 1.104 -3.461; H -0.595 -0.905 -3.673; H 0.759 -1.373 -2.601; H -0.913 -1.781 -2.124; H -2.460 -0.087 -1.545; H -1.943 1.617 -1.411; H -2.100 0.869 -3.037; O -1.349 -1.237 0.193; C -1.063 -2.122 1.239; C -0.046 -3.182 0.778; C -2.355 -2.823 1.679; C -0.538 -1.263 2.404; N 0.415 -0.240 1.890; C 0.216 1.061 2.558; C 1.822 -0.647 2.069; H -0.509 -3.810 0.002; H 0.288 -3.837 1.601; H 0.835 -2.704 0.323; H -2.184 -3.514 2.522; H -2.764 -3.398 0.834; H -3.106 -2.076 1.977; H -1.399 -0.724 2.822; H -0.073 -1.846 3.218; H 0.899 1.791 2.104; H 0.411 0.975 3.643; H -0.818 1.396 2.401; H 2.069 -0.704 3.145; H 1.992 -1.629 1.615; H 2.458 0.095 1.570", "notes_on_the_results": {"doubts": ["In the reference determinant of B2GP-PLYP-D3(BJ), Ni(dmamp)2⁺ at the neutral's structure is a mixture of spins (⟨S²⟩ is 1.04, against 0.75 for a pure doublet), which makes B2GP-PLYP-D3(BJ) less sure."]}, "run_times": ["ωB97X-D3(BJ) relaxations of a neutral species, with its vibrations, and its single points in four functionals and with spin–orbit coupling, and its ions at that structure, its Hartree–Fock orbitals and its dipole in small fields, in PySCF (45 atoms): 5,144 s on 32 vCPUs (AMD EPYC).", "ωB97X-D3(BJ) single points of a neutral and its cation, with the neutral's Hartree–Fock orbitals and G0W0 levels, in PySCF (45 atoms): 1,891 s on 32 vCPUs (Intel Xeon)."]}